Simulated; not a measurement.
{"formula": "Ca5In2Ge", "space_group": "I4/mcm", "property": "electric field gradients and quadrupole couplings", "method": {"name": "r²SCAN", "program": "dft", "known_error": "In our tests on 74 crystals, none a known magnet or with a U, 83 quadrupole couplings lay typically 10% from the measured ones, but small ones can be far off, and in four salts with nearly degenerate d orbitals Fe's Mössbauer splittings were mostly 1.6 to 3 times too large."}, "notes": ["The gradients are for atoms at rest. Vzz is the tensor's principal value of largest size. A coupling is the size of eQVzz/h, for the isotope's tabulated quadrupole moment Q (Stone, IAEA, INDC(NDS)-0833, 2021). A site's number counts its element's sites in the structure's order.", "Spin–orbit coupling is left out, which can move the gradients at and beside In. In our tests it moved some heavy elements' by next to nothing, and Bi's in Bi₂Se₃ by over half.", "The gradients are those of the magnetic state, whose order, uneven filling of the orbitals or slight distortion can give a site a gradient or an asymmetry that the structure's symmetry forbids. Where it makes a site's atoms differ, the largest is given. An NQR line leaves out the hyperfine field of that order, which would split it."], "caution": "Some of these results are doubtful; see the notes after them.", "structure": {"cell": {"a": 8.163, "c": 14.897}, "sites": [["Ca", "4c", 0, 0, 0], ["Ca", "16l", 0.176, 0.676, 0.1483], ["In", "8h", 0.3783, 0.8783, 0], ["Ge", "4a", 0, 0, 0.25]], "relaxed_in": "r²SCAN", "starting_structure": "a guess, made by putting other elements into a known structure and scaling its cell"}, "values": {"sites": {"Ca1": {"Vzz_1e21_V_per_m2": 2.56, "asymmetry": 0.0, "isotope": "43Ca", "quadrupole_coupling_size_MHz": 2.52, "highest_NQR_line_MHz": 0.541}, "Ca2": {"Vzz_1e21_V_per_m2": 0.96, "asymmetry": 0.14, "isotope": "43Ca", "quadrupole_coupling_size_MHz": 0.949, "highest_NQR_line_MHz": 0.203}, "In": {"Vzz_1e21_V_per_m2": -5.47, "asymmetry": 0.57, "Vzz_axis": "at right angles to c (towards a neighbouring In)", "isotope": "115In", "quadrupole_coupling_size_MHz": 102, "highest_NQR_line_MHz": 16.6}, "Ge": {"Vzz_1e21_V_per_m2": null}}}, "ground_state": {"method": "r²SCAN", "program": "dft", "energy_above_hull_meV_per_atom": 116, "magnetic_order": "antiferromagnetic", "kind_of_order_is_decided_in_this_method": false}, "notes_on_the_results": {"notes": ["In 10²¹ V/m², Vzz comes out as +0.37 (asymmetry 0.00) at Ge. That isn't given as a value, since it changes much with the k-points.", "At In, a coarser mesh of k-points changes the gradient by 13%.", "By Löwdin's projections, In's p orbital along the axis of Vzz holds 0.87 electrons, and the two across it 0.96 each on average. These counts move charge from anions to cations, so they compare only between sites with like neighbours, and to about 0.03 electron. In our tests an imbalance of under 0.2 electron followed the gradient poorly.", "At Ca1 and Ca2, a coarser mesh of k-points may change the gradient by up to a quarter, or by 0.04 × 10²¹ V/m² where it is small.", "The remaining notes are on the crystal's structure and ground state.", "The magnetic order is undecided, since the lowest states are too close to rank with confidence. Only some starts reach its moments, and DFT often gives such a metal moments that the real one lacks, so this one's may not be real."]}, "run_times": {"this_property": ["r²SCAN single point with electric field gradients, 2 runs (32 atoms, spin-polarised): 84 s (100 k-points) and 1.8 min (75 k-points) on 16 vCPUs (AMD EPYC).", "r²SCAN single point (32 atoms, 100 k-points, spin-polarised): 1.8 min on 16 vCPUs (AMD EPYC).", "Together these used 80 vCPU-minutes."]}}